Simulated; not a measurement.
{"formula": "Cr4ZnGaC2", "space_group": "P-6m2", "property": "relaxed structure and formation energy", "method": {"name": "r²SCAN", "program": "dft", "known_error": "On magnetic metals in our tests, it missed measured formation enthalpies by 0.08 eV per atom and volumes by 2% on average. Its competing phases and elements may have used any of our builds. Put on one zero, their energies agreed within 0.13 meV per atom in nine of ten, but about one magnetic run in fifty ended in another state."}, "notes": ["A learned potential took the relaxation's first steps, and DFT finished it. No distortion of lower symmetry was looked for, except any that an order of spins or orbitals brings, so the crystal may be unstable against one.", "The hull is built from a list of measured and predicted phases of these elements, in the same method. Most of those were relaxed by a learned potential and then loosely by DFT, which in a few left the potential's cell as it was.", "In our tests the cohesive energies of 22 transition metals missed by 0.4 eV per atom on average, and a compound carries its elements' errors in proportion.", "The states at the Fermi level are averaged over about 0.1 eV.", "A label such as Cr1 counts that element's sites, in the structure's order.", "Our list of phases has no other structure of this formula, so none was compared.", "r²SCAN puts the magnetic metals Cr, Fe and Co too low in energy beside many of their compounds, so one that has been made can seem unstable, most of all where that element is among its competing phases. In our tests, the formation energies of CoSb, Co₂P, Zr₂Co, HfCo₂, FeGe, FeSi and Cr₃Si lay about 0.1 to 0.2 eV per atom above measured ones, but those of Pt's alloys with Cr or Fe (CrPt₃, FePt, FePt₃ and Fe₃Pt) lay about as far below.", "r²SCAN can give a metal moments that are too large, or that the real one lacks, and can choose the wrong order."], "caution": "Some of these results are doubtful; see the notes after them.", "values": {"formation_energy_eV_per_atom": -0.036, "energy_above_hull_meV_per_atom": 39, "cohesive_energy_eV_per_atom": 4.22, "band_gap_eV": 0.0, "states_at_fermi_level_per_eV_per_atom": 0.3, "unenhanced_sommerfeld_coefficient_mJ_per_K2_per_mol_of_atoms": 0.7, "density_g_per_cm3": 6.38, "volume_Å3_per_atom": 11.95, "magnetic_order": "ferrimagnetic", "kind_of_order_is_decided_in_this_method": false, "net_moment_μB_per_formula_unit": 0.48, "dimensions_of_bonding": 3, "is_polar": false, "nearest_neighbours_Å": {"Cr–C": 2.0, "Cr–Ga": 2.7, "Cr–Zn": 2.74}, "neighbours": {"Cr1": "3 C at 2.00 Å, 9 Cr (3 at 2.69 and 6 at 2.95 Å) and 3 Ga at 2.70 Å", "Cr2": "3 C at 2.00 Å, 9 Cr (3 at 2.69 and 6 at 2.95 Å) and 3 Zn at 2.74 Å", "Zn": "6 Cr at 2.74 Å and 6 Zn at 2.95 Å [anticuboctahedron]", "Ga": "6 Cr at 2.70 Å and 6 Ga at 2.95 Å [anticuboctahedron]", "C": "6 Cr at 2.00 Å [CCr₆ octahedron, angles 85 to 95°]"}, "lowest_mixture_of_other_formulas": [{"formula": "Cr2GaC", "space_group": "P6_3/mmc", "share_of_atoms": 0.5, "formation_energy_eV_per_atom": -0.105, "structure_is_from": "the Materials Project"}, {"formula": "Cr3C2", "space_group": "Pnma", "share_of_atoms": 0.312, "formation_energy_eV_per_atom": -0.004, "structure_is_from": "the Materials Project"}, {"formula": "CrZn2", "space_group": "P6_3/mmc", "share_of_atoms": 0.188, "formation_energy_eV_per_atom": -0.114, "structure_is_by_analogy": true}], "energy_above_that_mixture_meV_per_atom": 39}, "structure": {"cell": {"a": 2.955, "c": 12.641}, "sites": [["Cr", "2g", 0, 0, 0.3347], ["Cr", "2h", "1/3", "2/3", 0.1701], ["Zn", "1a", 0, 0, 0], ["Ga", "1d", "1/3", "2/3", 0.5], ["C", "2i", "2/3", "1/3", 0.2526]], "relaxed_in": "r²SCAN", "before_relaxation": {"source": "a calculated one, made by putting other elements into a structure from the Materials Project or the Crystallography Open Database and relaxing it with the learned potential PET-OMat", "space_group": "P-6m2", "cell": {"a": 2.859, "c": 12.608}, "sites": [["Cr", "2g", 0, 0, 0.3359], ["Cr", "2h", "1/3", "2/3", 0.1686], ["Zn", "1a", 0, 0, 0], ["Ga", "1d", "1/3", "2/3", 0.5], ["C", "2i", "2/3", "1/3", 0.2508]]}}, "notes_on_the_results": {"notes": ["Through its 3 C, each Cr shares edges with 3 Cr, and corners with 9 Cr (Cr–C–Cr 95 to 180°). That count leaves out Zn and Ga.", "The formation energy is relative to antiferromagnetic bcc Cr, hcp Zn, α-Ga and graphite.", "The magnetic order is undecided, since the lowest states are too close to rank with confidence.", "Its electrons could fill whole bands, but these overlap the next by at least 0.75 eV."]}, "run_times": {"relaxation_and_ground_state": ["r²SCAN single point, 21 runs (8 atoms): from 10 s (784 k-points, light settings) to 57 s (784 k-points, spin-polarised, light settings) on 4 vCPUs (AMD EPYC), summing to 7.8 min.", "r²SCAN single point, 18 runs (16 atoms, spin-polarised): from 11 s (392 k-points, light settings) to 33 s (648 k-points) on 16 vCPUs, summing to 5.6 min.", "r²SCAN relaxation, 8 runs (spin-polarised): from 13 s (8 atoms, 507 k-points, 6 steps) to 45 s (16 atoms, 240 k-points, 7 steps) on 16 vCPUs (AMD EPYC), summing to 3.3 min.", "r²SCAN single point with band energies (8 atoms, 1,296 k-points, bands at 216 k-points, spin-polarised): 18 s on 16 vCPUs (AMD EPYC).", "Together these used 3.0 vCPU-hours."]}}